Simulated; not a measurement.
{"formula": "Li2AgRuF8", "space_group": "Cmmm", "property": "electric field gradients and quadrupole couplings", "method": {"name": "r²SCAN", "program": "dft", "known_error": "In our tests on 74 crystals, none a known magnet or with a U, 83 quadrupole couplings lay typically 10% from the measured ones, but small ones can be far off, and in four salts with nearly degenerate d orbitals Fe's Mössbauer splittings were mostly 1.6 to 3 times too large."}, "notes": ["The gradients are for atoms at rest. Vzz is the tensor's principal value of largest size. A coupling is the size of eQVzz/h, for the isotope's tabulated quadrupole moment Q (Stone, IAEA, INDC(NDS)-0833, 2021). A site's number counts its element's sites in the structure's order.", "The gradients are those of the magnetic state, whose order, uneven filling of the orbitals or slight distortion can give a site a gradient or an asymmetry that the structure's symmetry forbids. Where it makes a site's atoms differ, the largest is given. An NQR line leaves out the hyperfine field of that order, which would split it.", "The remaining notes are on the crystal's structure and ground state.", "r²SCAN can choose the wrong magnetic order, or give one to a crystal that really has none."], "caution": "The crystal's structure or ground state is in some doubt; see the notes after the results.", "structure": {"cell": {"a": 6.362, "b": 6.638, "c": 6.885}, "sites": [["Li", "4k", 0, 0, 0.2119], ["Ag", "2b", 0.5, 0, 0], ["Ru", "2c", 0.5, 0, 0.5], ["F", "4i", 0, 0.1888, 0], ["F", "4j", 0, 0.2187, 0.5], ["F", "8o", 0.2973, 0, 0.2918]], "relaxed_in": "r²SCAN", "starting_structure": "a calculated one from the Alexandria database"}, "values": {"sites": {"Li": {"Vzz_1e21_V_per_m2": -0.045, "asymmetry": 0.43, "Vzz_axis": "along c", "isotope": "7Li", "quadrupole_coupling_size_MHz": 0.043, "highest_NQR_line_MHz": 0.022}, "Ag": {"Vzz_1e21_V_per_m2": 6.44, "asymmetry": 0.37}, "Ru": {"Vzz_1e21_V_per_m2": 11.1, "asymmetry": 0.16, "isotope": "101Ru", "quadrupole_coupling_size_MHz": 123, "highest_NQR_line_MHz": 36.8}, "F1": {"Vzz_1e21_V_per_m2": 10.4, "asymmetry": 0.28}, "F2": {"Vzz_1e21_V_per_m2": 12.3, "asymmetry": 0.14}, "F3": {"Vzz_1e21_V_per_m2": 13.3, "asymmetry": 0.22}}}, "ground_state": {"method": "r²SCAN", "program": "dft", "energy_above_hull_meV_per_atom": 43, "magnetic_order": "antiferromagnetic"}, "notes_on_the_results": {"notes": ["The remaining notes are on the crystal's structure and ground state.", "Without a U, the gap in r²SCAN of a compound with moments on an open d shell can be several times too narrow.", "The ground state leaves out spin–orbit coupling, which is strong on Ru, and can change or remove the moments, and with them the order and any gap."]}, "run_times": {"this_property": ["r²SCAN single point with electric field gradients (24 atoms, 320 k-points, spin-polarised): 63 s on 16 vCPUs (Intel Xeon)."]}}